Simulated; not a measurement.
{"subject": "Diffusion of O along the Σ7 (321)[-111] symmetric tilt boundary of Al (fcc)", "series": ["Solutes and the host's own atoms diffusing along the Σ7 (321)[-111] symmetric tilt boundary of Al (fcc), in which the moving element changes", "Diffusion of O along grain boundaries of Al (fcc), in which the boundary changes", "Diffusion of O along the Σ7 (321)[-111] symmetric tilt boundary of metals, in which the host changes"], "method": "Plane-wave PAW r²SCAN, at a cutoff of 540 eV, with no spin–orbit coupling, zero-point energy, tunnelling or entropy. The periodic cell has 208 sites and one defect, 10.2 Å from its images. Its size is fixed, as are the atoms at its second boundary, 14.3 Å away. The perfect crystal's cell has 108 sites, and meshes that are about as dense. A learned potential proposed the defect's forms and the hops between them, some of several atoms at once, within about 4.5 Å of the boundary. An optimiser of ours then relaxed on r²SCAN's forces the forms that might be lowest, and the forms and saddles of the lowest routes, aiming at 0.03 eV/Å, on 4 k-points and with a Gaussian smearing of 0.25 eV. Those runs had no spin. Hops in which atoms pass from site to site in a ring round the cell were left out. Each relaxed hop was traced from end to end, in steps that move no atom by more than about 1 Å, so a short one may have no points but its ends and its top. No frequencies were calculated. Each energy is a single point on 17 k-points, with a search for lower electronic states, extrapolated from a smearing of 0.15 eV. There the program solves a few k-points and interpolates to the rest, and the search's trials take a coarser mesh. The other methods are such single points on r²SCAN's deciding structures, on 17 k-points, scaled to their own volume of Al: PBEsol (510 eV, lengths × 1.0048) and RPBE (510 eV, lengths × 1.0177). Lengths, charges and moments are r²SCAN's. A route is a chain of hops that carries O on without end, at least partly along the named direction, and its migration barrier is its highest point over that defect's lowest form. Each activation energy counts from the lowest state in its own cell, so where the boundary binds the mover it can have a higher one than the crystal and still carry more. An activation energy adds the cost of forming that defect from the lowest state of O in the same cell, with the host's atoms taken from or given to the perfect crystal. O was made to travel only as an interstitial.", "known_errors": "In random cases without a gap, a second search, twice as hard and on another potential, changed the easiest direction's value by 0.03 eV on average (2% of the mean value), and by over 0.1 eV in 4 of 32, and the other direction's by 0.02 eV on average (1% of the mean value), and by over 0.1 eV in 3 of 32. In tests, mostly of metals' grain boundaries, a new search in a cell of about twice the area changed the easiest direction's value by 0.15 eV on average (8% of the mean value), and by over 0.1 eV in 7 of 12, and the other direction's by 0.13 eV on average (6% of the mean value), and by over 0.1 eV in 3 of 11. One ordered boundary or interface at 0 K isn't a real one, which is more disordered and has many routes.", "lab_check": "This sort missed its lab check, of activation energies in metals. Differences between guests in one metal were off by 0.41 eV, or 148% of their measured size. Differences between metals' self-diffusion were off by 0.50 eV, or 54% of their measured size. Most guests' measurements are of the triple product, which includes segregation, and were compared with the route's top over the guest in the perfect crystal. The median of three of our higher-energy boundaries stood for a polycrystal. Each was taken in its easiest direction, though a real polycrystal needs the harder ones too.", "clean_boundary": {"method": "r²SCAN", "crystal": "fcc", "sigma": 7, "disorientation_deg": 38.21, "energy_J_m2": 0.642, "excess_volume_A": 0.44, "work_of_separation_J_m2": 1.57, "roomiest_hole_radius_A": 2.24, "roomiest_hole_radius_in_the_bulk_A": 2.0, "repeat_in_coincidence_cells": 1, "found_by": "A search of 1,942 trials on interatomic potentials, ranked by the learned PET-MAD, varied the grains' slide, the boundary's number of atoms and its repeat, at the crystal's composition. r²SCAN relaxed the lowest candidates, and this is the lowest of those that ended soundly, or the simplest that ties with it."}, "in_the_perfect_crystal": [{"defect": "O on a site", "searched": {"PET-MAD": {"starts": 5, "forms": 1}, "r²SCAN": {"forms": 1}}, "forms": [{"form": "A", "O": {"neighbours_A": {"Al": [1.79, 1.8, 1.8]}, "next_atom_beyond_those_A": 3.31, "Voronoi_volume_A3": 13.9, "from_the_nearest_Al_site_A": 1.72}, "over_the_lowest_form_eV": {"r²SCAN": 0.0}}], "lowest_form_over_the_lowest_state_of_O_here_eV": {"r²SCAN": 0.62, "PBEsol": 0.69, "RPBE": 0.5}}, {"defect": "O as an interstitial", "searched": {"PET-MAD": {"starts": 19, "forms": 1, "paths": 5}, "r²SCAN": {"forms": 1, "paths": 1}}, "forms": [{"form": "A", "O": {"neighbours_A": {"Al": [1.86, 1.86, 1.86, 1.87]}, "next_atom_beyond_those_A": 3.32, "Voronoi_volume_A3": 10.1}, "over_the_lowest_form_eV": {"r²SCAN": 0.0}}], "lowest_form_over_the_lowest_state_of_O_here_eV": {"r²SCAN": 0.0, "PBEsol": 0.0, "RPBE": 0.0}, "main_hops": [{"hop": 1, "between_forms": ["A", "A"], "atoms_that_move_A": [["O", 2.0]], "O_at_the_top": {"neighbours_A": {"Al": [1.8, 1.8, 2.08, 2.08]}, "next_atom_beyond_those_A": 2.84, "Voronoi_volume_A3": 9.9}, "top_over_its_two_ends_eV": {"r²SCAN": [1.24, 1.24]}, "top_over_the_lowest_form_eV": {"r²SCAN": 1.24}}], "lowest_route_in_any_direction": {"hops_in_a_repeat": 2, "repeat_A": 2.83, "highest_hop": 1, "migration_barrier_eV": {"r²SCAN": 1.24, "PBEsol": 1.04, "RPBE": 1.01}}}], "at_the_boundary": [{"defect": "O on a site", "searched": {"PET-MAD": {"starts": 32, "forms": 16}, "r²SCAN": {"forms": 2}}, "forms": [{"form": "A", "O": {"height_A": 0.67, "neighbours_A": {"Al": [1.86, 1.92, 1.98, 2.03]}, "next_atom_beyond_those_A": 3.38, "Voronoi_volume_A3": 12.2, "from_the_nearest_Al_site_A": 1.41}, "over_the_lowest_form_eV": {"r²SCAN": 0.0}}], "lowest_form_over_the_lowest_state_of_O_here_eV": {"r²SCAN": 0.2, "PBEsol": 0.2, "RPBE": 0.16}}, {"defect": "O as an interstitial", "searched": {"PET-MAD": {"starts": 120, "forms": 53, "paths": 597}, "r²SCAN": {"forms": 11, "paths": 9, "further_tops_looked_at": 12}}, "forms": [{"form": "A", "O": {"height_A": 0.19, "neighbours_A": {"Al": [1.79, 1.81, 1.83]}, "next_atom_beyond_those_A": 3.03, "Voronoi_volume_A3": 13.1}, "over_the_lowest_form_eV": {"r²SCAN": 0.0}}, {"form": "B", "O": {"height_A": 2.19, "neighbours_A": {"Al": [1.88, 1.89, 1.9, 1.93]}, "next_atom_beyond_those_A": 3.24, "Voronoi_volume_A3": 10.7}, "over_the_lowest_form_eV": {"r²SCAN": 0.03}}, {"form": "C", "O": {"height_A": 1.1, "neighbours_A": {"Al": [1.86, 1.87, 1.9, 1.99]}, "next_atom_beyond_those_A": 3.31, "Voronoi_volume_A3": 11.1}, "over_the_lowest_form_eV": {"r²SCAN": 0.05}}, {"form": "D", "O": {"height_A": 0.66, "neighbours_A": {"Al": [1.89, 1.89, 1.9, 1.92]}, "next_atom_beyond_those_A": 3.23, "Voronoi_volume_A3": 11.0}, "over_the_lowest_form_eV": {"r²SCAN": 0.09}}, {"form": "E", "O": {"height_A": 0.87, "neighbours_A": {"Al": [1.86, 1.9, 1.96, 1.96]}, "next_atom_beyond_those_A": 3.28, "Voronoi_volume_A3": 11.2}, "over_the_lowest_form_eV": {"r²SCAN": 0.13}}, {"form": "F", "O": {"height_A": 1.17, "neighbours_A": {"Al": [1.81, 1.82, 1.83]}, "next_atom_beyond_those_A": 2.89, "Voronoi_volume_A3": 12.9}, "over_the_lowest_form_eV": {"r²SCAN": 0.19}}], "lowest_form_over_the_lowest_state_of_O_here_eV": {"r²SCAN": 0.0, "PBEsol": 0.0, "RPBE": 0.0}, "main_hops": [{"hop": 1, "between_forms": ["E", "F"], "atoms_that_move_A": [["Al", 0.73]], "Al_at_the_top": {"height_A": 0.67, "neighbours_A": {"O": [1.83]}, "next_atom_beyond_those_A": 2.7, "Voronoi_volume_A3": 15.7}, "top_over_its_two_ends_eV": {"r²SCAN": [0.1, 0.04]}, "top_over_the_lowest_form_eV": {"r²SCAN": 0.23}}, {"hop": 2, "between_forms": ["A", "E"], "atoms_that_move_A": [["O", 1.49]], "O_at_the_top": {"height_A": 0.39, "neighbours_A": {"Al": [1.77, 1.8]}, "next_atom_beyond_those_A": 2.34, "Voronoi_volume_A3": 13.0}, "top_over_its_two_ends_eV": {"r²SCAN": [0.65, 0.52]}, "top_over_the_lowest_form_eV": {"r²SCAN": 0.65}}, {"hop": 3, "between_forms": ["D", "A"], "atoms_that_move_A": [["O", 2.91]], "O_at_the_top": {"height_A": 0.74, "neighbours_A": {"Al": [1.83, 1.84, 1.84]}, "next_atom_beyond_those_A": 2.39, "Voronoi_volume_A3": 12.0}, "top_over_its_two_ends_eV": {"r²SCAN": [0.6, 0.69]}, "top_over_the_lowest_form_eV": {"r²SCAN": 0.69}}, {"hop": 4, "between_forms": ["D", "F"], "atoms_that_move_A": [["O", 2.17], ["Al", 0.86]], "O_at_the_top": {"height_A": 0.13, "neighbours_A": {"Al": [1.86, 1.86, 1.93, 2.26]}, "next_atom_beyond_those_A": 3.05, "Voronoi_volume_A3": 11.8}, "top_over_its_two_ends_eV": {"r²SCAN": [0.62, 0.52]}, "top_over_the_lowest_form_eV": {"r²SCAN": 0.71}}], "lowest_route_along_[-111]": {"hops_in_a_repeat": 4, "repeat_A": {"[-111]": 2.31, "[1-45]": 4.31}, "highest_hop": 4, "migration_barrier_eV": {"r²SCAN": 0.71, "PBEsol": 0.7, "RPBE": 0.62}}, "lowest_route_along_[1-45]": {"hops_in_a_repeat": 4, "repeat_A": {"[-111]": 2.31, "[1-45]": 4.31}, "highest_hop": 4, "migration_barrier_eV": {"r²SCAN": 0.71, "PBEsol": 0.7, "RPBE": 0.62}}}], "result": {"in the perfect crystal": {"carried_in_r²SCAN_by": "O as an interstitial", "activation_energy_eV": {"r²SCAN": 1.24, "PBEsol": 1.04, "RPBE": 1.01}}, "along [-111]": {"carried_in_r²SCAN_by": "O as an interstitial", "activation_energy_eV": {"r²SCAN": 0.71, "PBEsol": 0.7, "RPBE": 0.62}}, "along [1-45]": {"carried_in_r²SCAN_by": "O as an interstitial", "activation_energy_eV": {"r²SCAN": 0.71, "PBEsol": 0.7, "RPBE": 0.62}}, "segregation_energy_eV_negative_if_bound": {"r²SCAN": -0.25, "PBEsol": -0.16, "RPBE": -0.17}, "easiest_top_over_the_lowest_state_in_the_perfect_crystal_eV": {"r²SCAN": 0.47, "PBEsol": 0.53, "RPBE": 0.45}, "easiest_direction_less_the_perfect_crystal_eV": {"r²SCAN": -0.52, "PBEsol": -0.34, "RPBE": -0.39}, "agreement": "The methods agree on the sign. In r²SCAN, PBEsol and RPBE the activation energy is lower along the boundary. They span 0.18 eV, or 35% of the largest.", "with_the_segregation_energy_counted": {"about": "That difference plus the segregation energy is the change in the activation energy of the flux of O, while it's dilute and in equilibrium with the perfect crystal. A strongly bound one soon fills its sites, and then gains less.", "easiest_direction_less_the_perfect_crystal_eV": {"r²SCAN": -0.77, "PBEsol": -0.5, "RPBE": -0.56}, "agreement": "The methods agree on the sign. In r²SCAN, PBEsol and RPBE that flux has a lower activation energy along the boundary. They span 0.27 eV, or 35% of the largest."}, "log10_rates": {"about": "The common logarithm of (kT/h) exp(−E/kT), per second, with that activation energy as E. The prefactor is assumed, and entropies and correlation are left out, so it may be off by a few powers of ten.", "at_100_C": {"easiest direction": {"r²SCAN": 3.3, "PBEsol": 3.4, "RPBE": 4.5, "spread": 1.2}, "perfect crystal": {"r²SCAN": -3.9, "PBEsol": -1.2, "RPBE": -0.8, "spread": 3.1}}, "at_400_C": {"easiest direction": {"r²SCAN": 7.8, "PBEsol": 7.9, "RPBE": 8.5, "spread": 0.7}, "perfect crystal": {"r²SCAN": 3.9, "PBEsol": 5.4, "RPBE": 5.6, "spread": 1.7}}}}, "structures": {"of": "O as an interstitial, at the boundary, relaxed in r²SCAN", "cell_A": [[9.2253, -4.3147, 0.0], [9.2253, 8.6294, 0.0], [0.0, 0.0, 28.6391]], "boundary_at_z_A": 14.32, "symbols": "Al Al Al Al Al Al Al Al Al Al Al Al Al Al Al Al Al Al Al Al Al Al Al Al Al Al Al Al Al Al Al Al Al Al Al Al Al Al Al Al Al Al Al Al Al Al Al Al Al Al Al Al Al Al Al Al Al Al Al Al Al Al Al Al Al Al Al Al Al Al Al Al Al Al Al Al Al Al Al Al Al Al Al Al Al Al Al Al Al Al Al Al Al Al Al Al Al Al Al Al Al Al Al Al Al Al Al Al Al Al Al Al Al Al Al Al Al Al Al Al Al Al Al Al Al Al Al Al Al Al Al Al Al Al Al Al Al Al Al Al Al Al Al Al Al Al Al Al Al Al Al Al Al Al Al Al Al Al Al Al Al Al Al Al Al Al Al Al Al Al Al Al Al Al Al Al Al Al Al Al Al Al Al Al Al Al Al Al Al Al Al Al Al Al Al Al Al Al Al Al Al Al Al Al Al Al Al Al O", "lowest_form_A": [[0.85, 4.32, 0.5], [0.96, 1.6, 0.66], [-1.57, 3.04, 1.02], [3.22, 4.66, 1.96], [1.38, 3.29, 26.8], [1.42, 6.31, 27.45], [3.55, 4.68, 27.94], [7.77, 4.32, 0.5], [7.88, 1.6, 0.66], [5.35, 3.04, 1.02], [10.14, 4.66, 1.96], [8.3, 3.29, 26.8], [8.34, 6.31, 27.45], [10.47, 4.68, 27.94], [5.47, 8.63, 0.5], [5.58, 5.92, 0.66], [3.04, 7.36, 1.02], [7.83, 8.97, 1.96], [6.0, 7.6, 26.8], [6.04, 10.63, 27.45], [8.16, 8.99, 27.94], [12.38, 8.63, 0.5], [12.5, 5.92, 0.66], [9.96, 7.36, 1.02], [14.75, 8.97, 1.96], [12.91, 7.6, 26.8], [12.96, 10.63, 27.45], [15.08, 8.99, 27.94], [0.9, 6.22, 2.42], [0.88, 3.35, 2.98], [-1.39, 4.91, 3.42], [3.2, 6.49, 3.99], [3.2, 3.72, 4.57], [0.9, 5.24, 5.07], [0.9, 2.46, 5.62], [-1.4, 4.02, 6.14], [3.2, 5.56, 6.68], [0.9, 7.1, 7.22], [0.89, 4.32, 7.75], [0.9, 1.55, 8.28], [-1.4, 3.09, 8.82], [3.19, 4.63, 9.35], [0.89, 6.2, 9.87], [0.9, 3.39, 10.44], [-1.42, 4.92, 10.94], [3.18, 6.51, 11.45], [3.15, 3.71, 12.14], [0.92, 5.34, 12.48], [0.86, 2.3, 13.11], [-1.25, 3.94, 13.62], [1.43, 4.28, 14.82], [1.35, 7.02, 14.97], [3.78, 5.53, 15.59], [-0.91, 3.94, 16.28], [1.41, 2.39, 16.78], [1.43, 5.25, 17.33], [3.71, 3.69, 17.78], [-0.89, 2.13, 18.34], [-0.9, 4.9, 18.91], [1.41, 3.37, 19.43], [1.41, 6.16, 19.97], [3.71, 4.6, 20.5], [-0.89, 3.06, 21.03], [1.4, 1.52, 21.57], [1.4, 4.3, 22.1], [1.4, 7.08, 22.64], [3.7, 5.53, 23.18], [-0.9, 4.0, 23.72], [1.4, 2.42, 24.22], [1.38, 5.23, 24.79], [3.72, 3.71, 25.28], [-0.92, 2.14, 25.84], [-0.91, 4.85, 26.58], [7.81, 6.22, 2.42], [7.8, 3.35, 2.98], [5.53, 4.91, 3.42], [10.12, 6.49, 3.99], [10.12, 3.72, 4.57], [7.81, 5.24, 5.07], [7.81, 2.46, 5.62], [5.51, 4.02, 6.14], [10.12, 5.56, 6.68], [7.82, 7.1, 7.21], [7.81, 4.32, 7.75], [7.81, 1.54, 8.29], [5.52, 3.09, 8.83], [10.11, 4.63, 9.36], [7.81, 6.21, 9.86], [7.83, 3.39, 10.43], [5.5, 4.92, 10.92], [10.1, 6.48, 11.49], [10.07, 3.77, 12.22], [7.8, 5.33, 12.45], [7.76, 2.31, 13.11], [5.62, 3.93, 13.66], [8.33, 4.29, 14.81], [8.24, 7.01, 15.0], [10.77, 5.58, 15.38], [6.07, 3.9, 16.37], [8.36, 2.38, 16.76], [8.37, 5.26, 17.32], [10.63, 3.7, 17.76], [6.04, 2.11, 18.37], [6.04, 4.9, 18.94], [8.34, 3.37, 19.42], [8.34, 6.16, 19.96], [10.63, 4.6, 20.49], [6.03, 3.06, 21.04], [8.32, 1.52, 21.56], [8.33, 4.3, 22.1], [8.32, 7.08, 22.64], [10.62, 5.54, 23.17], [6.02, 4.0, 23.72], [8.32, 2.42, 24.22], [8.3, 5.23, 24.79], [10.64, 3.71, 25.28], [6.0, 2.14, 25.84], [6.01, 4.85, 26.58], [5.51, 10.53, 2.42], [5.5, 7.66, 2.98], [3.22, 9.22, 3.41], [7.82, 10.81, 3.99], [7.82, 8.03, 4.57], [5.51, 9.56, 5.07], [5.5, 6.78, 5.61], [3.21, 8.34, 6.13], [7.81, 9.88, 6.68], [5.51, 11.42, 7.22], [5.51, 8.65, 7.74], [5.5, 5.86, 8.28], [3.2, 7.41, 8.81], [7.82, 8.95, 9.36], [5.51, 10.53, 9.87], [5.52, 7.74, 10.4], [3.17, 9.25, 10.91], [7.82, 10.79, 11.49], [7.81, 8.09, 12.23], [5.52, 9.66, 12.47], [5.47, 6.78, 13.0], [3.28, 8.36, 13.58], [6.08, 8.65, 14.84], [5.97, 11.33, 14.98], [8.51, 9.89, 15.36], [3.7, 8.26, 16.26], [6.06, 6.74, 16.83], [6.04, 9.59, 17.33], [8.33, 8.03, 17.77], [3.72, 6.44, 18.36], [3.72, 9.21, 18.9], [6.03, 7.69, 19.44], [6.02, 10.47, 19.97], [8.33, 8.91, 20.49], [3.72, 7.38, 21.04], [6.02, 5.83, 21.57], [6.02, 8.61, 22.11], [6.02, 11.39, 22.64], [8.31, 9.85, 23.17], [3.71, 8.31, 23.72], [6.01, 6.73, 24.22], [5.99, 9.55, 24.79], [8.33, 8.02, 25.28], [3.7, 6.46, 25.84], [3.71, 9.17, 26.58], [12.43, 10.53, 2.42], [12.41, 7.66, 2.98], [10.14, 9.22, 3.41], [14.74, 10.8, 4.0], [14.74, 8.03, 4.57], [12.43, 9.56, 5.07], [12.42, 6.78, 5.61], [10.13, 8.34, 6.14], [14.73, 9.87, 6.68], [12.43, 11.42, 7.22], [12.43, 8.64, 7.75], [12.42, 5.86, 8.27], [10.13, 7.4, 8.82], [14.73, 8.95, 9.38], [12.43, 10.51, 9.87], [12.44, 7.71, 10.43], [10.1, 9.23, 10.93], [14.73, 10.81, 11.51], [14.74, 8.09, 12.24], [12.43, 9.61, 12.47], [12.39, 6.67, 13.07], [10.25, 8.24, 13.63], [12.99, 8.59, 14.82], [12.82, 11.26, 14.96], [15.42, 9.88, 15.36], [10.63, 8.27, 16.28], [12.95, 6.7, 16.75], [12.97, 9.58, 17.31], [15.23, 8.02, 17.76], [10.65, 6.44, 18.34], [10.64, 9.21, 18.91], [12.95, 7.68, 19.42], [12.95, 10.46, 19.97], [15.24, 8.9, 20.5], [10.64, 7.38, 21.03], [12.94, 5.83, 21.56], [12.94, 8.61, 22.11], [12.94, 11.39, 22.64], [15.23, 9.85, 23.18], [10.63, 8.31, 23.72], [12.93, 6.73, 24.21], [12.91, 9.55, 24.79], [15.25, 8.02, 25.28], [10.62, 6.46, 25.84], [10.63, 9.17, 26.58], [4.85, 5.53, 14.13]], "top_of_the_easiest_route_A": [[0.85, 4.32, 0.5], [0.96, 1.6, 0.66], [-1.57, 3.04, 1.02], [3.22, 4.66, 1.96], [1.38, 3.29, 26.8], [1.42, 6.31, 27.45], [3.55, 4.68, 27.94], [7.77, 4.32, 0.5], [7.88, 1.6, 0.66], [5.35, 3.04, 1.02], [10.14, 4.66, 1.96], [8.3, 3.29, 26.8], [8.34, 6.31, 27.45], [10.47, 4.68, 27.94], [5.47, 8.63, 0.5], [5.58, 5.92, 0.66], [3.04, 7.36, 1.02], [7.83, 8.97, 1.96], [6.0, 7.6, 26.8], [6.04, 10.63, 27.45], [8.16, 8.99, 27.94], [12.38, 8.63, 0.5], [12.5, 5.92, 0.66], [9.96, 7.36, 1.02], [14.75, 8.97, 1.96], [12.91, 7.6, 26.8], [12.96, 10.63, 27.45], [15.08, 8.99, 27.94], [0.89, 6.21, 2.42], [0.87, 3.34, 2.98], [-1.4, 4.9, 3.42], [3.2, 6.48, 4.0], [3.19, 3.7, 4.57], [0.88, 5.23, 5.07], [0.87, 2.45, 5.62], [-1.43, 4.0, 6.15], [3.17, 5.54, 6.68], [0.87, 7.08, 7.21], [0.86, 4.3, 7.74], [0.86, 1.52, 8.28], [-1.44, 3.06, 8.84], [3.16, 4.59, 9.35], [0.83, 6.16, 9.85], [0.88, 3.36, 10.42], [-1.48, 4.88, 10.95], [3.13, 6.44, 11.37], [3.17, 3.76, 12.24], [0.87, 5.29, 12.45], [0.83, 2.33, 13.03], [-1.3, 3.94, 13.62], [1.42, 4.24, 14.8], [0.9, 6.91, 14.82], [3.76, 5.47, 15.57], [-0.9, 4.01, 16.29], [1.45, 2.42, 16.8], [1.42, 5.3, 17.27], [3.7, 3.68, 17.84], [-0.87, 2.15, 18.34], [-0.89, 4.91, 18.92], [1.41, 3.39, 19.43], [1.43, 6.17, 19.93], [3.71, 4.62, 20.5], [-0.9, 3.07, 21.03], [1.4, 1.53, 21.56], [1.41, 4.31, 22.1], [1.41, 7.08, 22.63], [3.7, 5.54, 23.18], [-0.9, 4.0, 23.72], [1.4, 2.42, 24.21], [1.38, 5.24, 24.79], [3.72, 3.71, 25.28], [-0.92, 2.15, 25.84], [-0.9, 4.86, 26.58], [7.81, 6.21, 2.42], [7.79, 3.34, 2.98], [5.52, 4.9, 3.42], [10.12, 6.48, 4.0], [10.11, 3.7, 4.57], [7.8, 5.23, 5.08], [7.79, 2.45, 5.62], [5.5, 4.01, 6.14], [10.09, 5.55, 6.68], [7.79, 7.08, 7.22], [7.78, 4.31, 7.75], [7.77, 1.52, 8.28], [5.48, 3.07, 8.83], [10.08, 4.61, 9.35], [7.78, 6.19, 9.88], [7.75, 3.38, 10.43], [5.44, 4.92, 10.97], [10.09, 6.45, 11.52], [9.97, 3.7, 12.08], [7.76, 5.36, 12.48], [7.74, 2.31, 13.11], [5.62, 3.94, 13.62], [8.17, 4.34, 14.84], [8.42, 6.98, 15.01], [10.8, 5.41, 15.44], [5.94, 3.99, 16.31], [8.27, 2.44, 16.82], [8.38, 5.26, 17.35], [10.67, 3.69, 17.72], [6.01, 2.14, 18.37], [6.04, 4.92, 18.93], [8.34, 3.38, 19.44], [8.35, 6.17, 19.97], [10.64, 4.6, 20.47], [6.03, 3.07, 21.04], [8.33, 1.53, 21.56], [8.33, 4.3, 22.1], [8.33, 7.08, 22.63], [10.62, 5.54, 23.17], [6.02, 4.0, 23.72], [8.32, 2.43, 24.22], [8.3, 5.24, 24.79], [10.64, 3.71, 25.28], [6.0, 2.15, 25.83], [6.01, 4.86, 26.58], [5.51, 10.53, 2.42], [5.49, 7.66, 2.99], [3.22, 9.22, 3.42], [7.81, 10.8, 4.0], [7.8, 8.02, 4.57], [5.5, 9.55, 5.08], [5.49, 6.76, 5.62], [3.19, 8.32, 6.13], [7.79, 9.86, 6.69], [5.49, 11.4, 7.23], [5.48, 8.62, 7.77], [5.48, 5.84, 8.3], [3.18, 7.39, 8.8], [7.78, 8.92, 9.38], [5.46, 10.47, 9.92], [5.49, 7.69, 10.47], [3.14, 9.2, 10.93], [7.75, 10.75, 11.52], [7.8, 8.07, 12.25], [5.43, 9.56, 12.55], [5.38, 6.72, 13.18], [2.96, 8.23, 13.54], [6.4, 8.69, 14.84], [5.96, 11.34, 15.02], [8.65, 10.0, 15.31], [3.86, 8.31, 16.24], [6.12, 6.74, 16.78], [6.06, 9.6, 17.34], [8.35, 8.04, 17.75], [3.75, 6.47, 18.28], [3.74, 9.23, 18.91], [6.04, 7.7, 19.42], [6.04, 10.49, 19.97], [8.33, 8.93, 20.48], [3.72, 7.38, 21.02], [6.02, 5.84, 21.56], [6.02, 8.62, 22.1], [6.02, 11.4, 22.64], [8.31, 9.86, 23.17], [3.72, 8.31, 23.71], [6.01, 6.74, 24.22], [5.99, 9.55, 24.78], [8.33, 8.03, 25.28], [3.7, 6.46, 25.83], [3.71, 9.17, 26.58], [12.42, 10.53, 2.42], [12.41, 7.66, 2.98], [10.14, 9.21, 3.42], [14.73, 10.8, 4.0], [14.72, 8.02, 4.57], [12.41, 9.55, 5.08], [12.41, 6.76, 5.62], [10.11, 8.32, 6.14], [14.7, 9.86, 6.69], [12.4, 11.39, 7.21], [12.4, 8.62, 7.77], [12.4, 5.85, 8.29], [10.1, 7.38, 8.83], [14.69, 8.91, 9.38], [12.4, 10.49, 9.87], [12.41, 7.68, 10.47], [10.08, 9.2, 10.93], [14.7, 10.78, 11.49], [14.68, 8.02, 12.27], [12.43, 9.66, 12.47], [12.35, 6.57, 13.16], [10.3, 8.3, 13.59], [12.99, 8.6, 14.8], [12.86, 11.32, 14.99], [15.37, 9.92, 15.4], [10.66, 8.25, 16.27], [12.96, 6.72, 16.75], [12.98, 9.57, 17.31], [15.24, 8.03, 17.77], [10.66, 6.44, 18.34], [10.65, 9.22, 18.91], [12.96, 7.7, 19.42], [12.94, 10.47, 19.98], [15.24, 8.93, 20.49], [10.65, 7.38, 21.03], [12.94, 5.84, 21.56], [12.94, 8.61, 22.11], [12.94, 11.4, 22.64], [15.23, 9.86, 23.17], [10.63, 8.32, 23.72], [12.93, 6.74, 24.21], [12.91, 9.55, 24.79], [15.25, 8.03, 25.28], [10.61, 6.46, 25.83], [10.63, 9.17, 26.58], [3.94, 6.94, 14.44]]}, "run_times": ["search for forms and paths on the learned potential PET-MAD, 19 runs (108 to 209 atoms): 2 to 877 s each on 8 vCPUs (AMD EPYC, AMD EPYC 9755).", "search for forms and paths on the learned potential PET-MAD (209 atoms): 18,530 s on 16 vCPUs (AMD EPYC 9755).", "force constants on the learned potential PET-MAD, from which DFT's optimiser starts, 12 runs (208 to 209 atoms): 95 to 409 s each on 8 vCPUs (AMD EPYC 9755).", "r²SCAN relaxations of forms, paths and saddles in the DFT code, 16 runs (208 to 209 atoms): 11 to 135 s each on one H100.", "r²SCAN single point, with a search for lower electronic states, in the DFT code, 12 runs (208 to 209 atoms): 26 to 43 s each on one H100.", "PBEsol stresses of the perfect crystal, for its lattice, in the DFT code (1 atoms): 4 s on 16 vCPUs (AMD EPYC).", "PBEsol single point, with a search for lower electronic states, in the DFT code, 6 runs (208 to 209 atoms): 19 to 36 s each on one H100.", "RPBE stresses of the perfect crystal, for its lattice, in the DFT code (1 atoms): 4 s on 16 vCPUs (AMD EPYC).", "RPBE single point, with a search for lower electronic states, in the DFT code, 6 runs (208 to 209 atoms): 20 to 23 s each on one H100.", "r²SCAN relaxations of forms, paths and saddles in the DFT code, 3 runs (108 to 109 atoms): 75 to 111 s each on 8 vCPUs (AMD EPYC).", "r²SCAN single point, with a search for lower electronic states, in the DFT code (108 atoms): 71 s on 16 vCPUs (AMD EPYC).", "PBEsol single point, with a search for lower electronic states, in the DFT code (108 atoms): 12 s on one H200.", "RPBE single point, with a search for lower electronic states, in the DFT code (108 atoms): 12 s on one H200.", "r²SCAN single point, with a search for lower electronic states, in the DFT code, 3 runs (108 to 109 atoms): 133 to 138 s each on 8 vCPUs (AMD EPYC).", "PBEsol single point, with a search for lower electronic states, in the DFT code, 3 runs (108 to 109 atoms): 65 to 68 s each on 8 vCPUs (AMD EPYC).", "RPBE single point, with a search for lower electronic states, in the DFT code, 3 runs (108 to 109 atoms): 69 to 82 s each on 8 vCPUs (AMD EPYC)."]}